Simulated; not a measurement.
{"formula": "Zr3AsTe3", "space_group": "P2_1/m", "property": "electric field gradients and quadrupole couplings", "method": {"name": "r²SCAN+rVV10", "program": "dft", "known_error": "In our tests on 74 crystals, 83 quadrupole couplings of various elements lay typically 10% from the measured ones, and within 25% four times in five, though small ones can be far off."}, "notes": ["The gradients are for atoms at rest. Vzz is the tensor's principal value of largest size. A coupling is the size of eQVzz/h, for the isotope's tabulated quadrupole moment Q (Stone, IAEA, INDC(NDS)-0833, 2021). A site's number counts its element's sites in the structure's order.", "Spin–orbit coupling is left out, which can move the gradients at and beside Te. In our tests it moved some heavy elements' by next to nothing, and Bi's in Bi₂Se₃ by over half."], "caution": "Some of these results are doubtful; see the notes after them.", "structure": {"cell": {"a": 8.11, "b": 3.983, "c": 11.24, "beta": 90.54}, "sites": [["Zr", "2e", 0.0998, 0.25, 0.1175], ["Zr", "2e", 0.1156, 0.25, 0.6423], ["Zr", "2e", 0.6694, 0.25, 0.1248], ["As", "2e", 0.1174, 0.25, 0.8787], ["Te", "2e", 0.1488, 0.25, 0.3774], ["Te", "2e", 0.6171, 0.25, 0.8665], ["Te", "2e", 0.6262, 0.25, 0.377]], "relaxed_in": "r²SCAN+rVV10", "starting_structure": "a calculated one from the Alexandria database"}, "values": {"sites": {"Zr1": {"Vzz_1e21_V_per_m2": -1.21, "asymmetry": 0.52, "isotope": "91Zr", "quadrupole_coupling_size_MHz": 5.16, "highest_NQR_line_MHz": 1.48}, "Zr2": {"Vzz_1e21_V_per_m2": -3.28, "asymmetry": 0.97, "isotope": "91Zr", "quadrupole_coupling_size_MHz": 14.0, "highest_NQR_line_MHz": 3.71}, "Zr3": {"Vzz_1e21_V_per_m2": -4.62, "asymmetry": 0.17, "isotope": "91Zr", "quadrupole_coupling_size_MHz": 19.7, "highest_NQR_line_MHz": 5.86}, "As": {"Vzz_1e21_V_per_m2": 1.36, "asymmetry": 0.67, "Vzz_axis": "at 82° to its shortest bond (to Zr)", "isotope": "75As", "quadrupole_coupling_size_MHz": 10.3, "highest_NQR_line_MHz": 5.5}, "Te1": {"Vzz_1e21_V_per_m2": 9.22, "asymmetry": 0.26}, "Te2": {"Vzz_1e21_V_per_m2": -13.2, "asymmetry": 0.42}, "Te3": {"Vzz_1e21_V_per_m2": -4.55, "asymmetry": 0.11}}}, "ground_state": {"method": "r²SCAN+rVV10", "program": "dft", "energy_above_hull_meV_per_atom": 16, "magnetic_order": "none"}, "notes_on_the_results": {"notes": ["At As, a coarser mesh of k-points changes the gradient by 6%.", "By Löwdin's projections, As's p orbital along the axis of Vzz holds 1.29 electrons, and the two across it 1.29 each on average. These counts move charge from anions to cations, so they compare only between sites with like neighbours, and to about 0.03 electron. In our tests an imbalance of under 0.2 electron followed the gradient poorly.", "At Zr1, Zr2, Zr3, Te1, Te2 and Te3, a coarser mesh of k-points may change the gradient by up to a quarter, or by 0.04 × 10²¹ V/m² where it is small.", "Where the asymmetry is near 1, Vzz's sign and axis say little."]}, "run_times": {"this_property": ["r²SCAN+rVV10 single point with electric field gradients, 2 runs (14 atoms): 16 s (264 k-points) and 33 s (512 k-points) on 16 vCPUs (AMD EPYC).", "r²SCAN+rVV10 single point (14 atoms, 264 k-points): 37 s on 16 vCPUs (AMD EPYC).", "Together these used 23 vCPU-minutes."]}}